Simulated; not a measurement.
{"formula": "Ti8Si", "space_group": "I4/mmm", "property": "Bader charges", "method": {"name": "r²SCAN, with Bader's analysis of an all-electron density by linearised augmented plane waves (LAPW), on the structure that was relaxed by PAW", "program": "The DFT code, after a first analysis in the DFT code", "known_error": "LAPW is used since a first analysis by PAW showed a very flat density between the atoms. There a small change of the density can create, remove or multiply the electrons outside the atoms, and the DFT code warns that even a small error or strain can change an atom's charge by over 1 e. We give no figure for LAPW's own error, and these values are for one functional, one volume and one k-mesh, and for its default basis. A larger basis can still change or remove a faint maximum."}, "notes": ["A Bader charge is not an oxidation state: in a salt it's usually smaller, and in an alloy it also counts how the atoms share the space.", "Our own script averages the atoms' charges, and gives any maximum of the density on a bond between two like atoms of a non-metal or metalloid to those atoms.", "Electrons between the atoms, as in an electride, count as an atom's unless the density has a maximum there."], "values": {"mean_charges_e": {"Ti": 0.26, "Si": -2.01}, "mean_basin_volumes_Å3": {"Ti": 15.5, "Si": 23.7}, "electrons_outside_the_atoms_per_formula_unit": 0.07}, "structure": {"cell": {"a": 8.666, "c": 3.944}, "sites": [["Ti", "8h", 0.3396, 0.3396, 0], ["Ti", "8i", 0.3288, 0, 0], ["Si", "2a", 0, 0, 0]], "relaxed_in": "r²SCAN", "starting_structure": "a calculated one from the Alexandria database"}, "ground_state": {"method": "r²SCAN", "program": "dft", "energy_above_hull_meV_per_atom": 78, "magnetic_order": "none"}, "notes_on_the_results": {"notes": ["The density has maxima away from the nuclei, whose 0.07 electrons per formula unit belong to no atom.", "Those maxima are faint: on the way to a nearby nucleus the density falls by at most 0.092%. The charges of a formula unit's atoms add up to the electrons outside the atoms, and so depend on them too.", "A run by PAW on the same build, with a cutoff of 700 eV, has 0.06 electrons per formula unit outside the atoms, and the same charges within 0.01 e."]}, "run_times": {"this_property": ["r²SCAN single point with Bader charges (9 atoms, 648 k-points): 33 s on 4 vCPUs (AMD EPYC).", "r²SCAN all-electron LAPW single point with Bader charges (9 atoms, 648 k-points): 2.0 min on 4 vCPUs (Intel Xeon).", "r²SCAN single point with Bader charges (9 atoms, 648 k-points, 700 eV cutoff): 33 s on 4 vCPUs (Intel Xeon).", "Together these used 12 vCPU-minutes."]}}